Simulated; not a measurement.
{"formula": "AgNiSbS3", "space_group": "P2_12_12_1", "property": "Mössbauer parameters", "of": {"nucleus": "121Sb"}, "method": {"name": "r²SCAN", "program": "dft", "known_error": "In our tests its isomer shifts missed 16 measured ones by 0.5 mm/s on average, and its quadrupole couplings missed 83 measured ones of various elements, three of them Sb's, by 10% in the median."}, "notes": ["The parameters are for atoms at rest. Velocities are for the γ ray of 37.13 keV. The coupling is eQVzz, for the ground level's tabulated quadrupole moment Q of −543 mb (Stone, IAEA, INDC(NDS)-0833, 2021).", "The isomer shift is against InSb, from the density at the nucleus by a straight line that is fitted to the measured shifts of 16 sites. In our tests that line put InSb itself at +0.47 mm/s, and not at zero. How well it ranks similar crystals hasn't been tested.", "Spin–orbit coupling is left out, which can move the gradients at and beside Sb. In our tests it moved some heavy elements' by next to nothing, and Bi's in Bi₂Se₃ by over half.", "The remaining notes are on the crystal's structure and ground state.", "r²SCAN puts Cu's and Ag's filled d levels too high, so such a compound's gap is typically 0.6 to 1.1 eV too narrow, and can close."], "structure": {"cell": {"a": 5.075, "b": 7.727, "c": 13.024}, "sites": [["Ag", "4a", 0.0277, 0.1283, 0.4399], ["Ni", "4a", 0.018, 0.6125, 0.7445], ["Sb", "4a", -0.0054, 0.1524, 0.1333], ["S", "4a", 0.1638, 0.1246, 0.911], ["S", "4a", 0.1952, 0.3563, 0.7097], ["S", "4a", 0.2126, 0.6047, 0.8942]], "relaxed_in": "r²SCAN", "starting_structure": "a calculated one from the Open Quantum Materials Database"}, "values": {"sites": {"Sb": {"isomer_shift_mm_per_s": -4.46, "quadrupole_coupling_mm_per_s": 11.7, "Vzz_1e21_V_per_m2": -26.7, "asymmetry": 0.45, "Vzz_axis": "at 49° to its shortest bond (to S)"}}}, "ground_state": {"method": "r²SCAN", "program": "dft", "energy_above_hull_meV_per_atom": 33, "magnetic_order": "none"}, "notes_on_the_results": {"notes": ["By Löwdin's projections, Sb's valence shell holds 1.82 s and 2.49 p electrons, of which the p orbital along the axis of Vzz holds 1.00 electrons, and the two across it 0.74 each on average. These counts move charge from anions to cations, so they compare only between sites with like neighbours, and to about 0.03 electron. In our tests such counts followed large changes of a gradient, but not always those of about 10%. In a few test crystals an s electron was worth about −19 mm/s of shift, and a p electron +1."]}, "run_times": {"this_property": ["r²SCAN single point with electric field gradients (24 atoms, 80 k-points): 21 s on 16 vCPUs (AMD EPYC).", "r²SCAN single point (24 atoms, 80 k-points): 30 s on 16 vCPUs (Intel Xeon).", "Together these used 14 vCPU-minutes."]}}